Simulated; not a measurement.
{"step": "SiIOC(CH3)(CHC(CH3)(O))* → SiOC(CH3)(CHC(CH3)(O))* + I*", "face": "IrSi(011)", "about": "Part of a network of reactions for the thermal atomic layer deposition of IrSi on itself. The slab was cut from the crystal at rev-vdW-DF2's lattice (a = 5.556, b = 3.295, c = 6.265 Å), and is 7.4 Å thick, with its lowest 50% of atoms held and Si outermost. In rev-vdW-DF2 it had the lowest surface energy, by only 1 to 3%, of 38 endings of 9 low-index faces that aren't polar, each in its smallest cell, at chemical potentials midway between those of the film's equilibria with its two neighbouring solids. In rev-vdW-DF2's tests of this slab with Cl, CO and an adatom, a finer k-mesh than the energies' moved an energy of adsorption by up to 0.03 eV (1.6%), and more held layers by 0.07 eV (4.1%), where the percentages are of those energies' mean size.", "method": "Plane-wave PAW DFT in our DFT code. rev-vdW-DF2 made the structures and vibrations, from starts that learned potentials proposed, and r²SCAN+rVV10, optB88-vdW and RPBE are single points on those structures. optB88-vdW is close kin to rev-vdW-DF2, so their agreement shows little, and RPBE has no dispersion, so it binds large fragments too weakly. A star marks what is adsorbed. Each fragment is alone in its cell on a clean face, where a film that grows is crowded and rough. Energies are electronic, with no zero-point energy unless they say so. The slab is Ir48Si48, with its lowest 48 atoms held, in a cell of 1.57 nm² by 25 Å, with a dipole correction. Its k-mesh is 2×2 shifted for structures and 2×2 shifted for energies, which are extrapolated from a Gaussian smearing of 0.2 eV. Each energy had a search for lower electronic states. rev-vdW-DF2's also tested for a magnet, and the other methods have spin only where it found one. Wavenumbers are with the slab held still, so by the reduced mass the stretch of a bond to one of its atoms is too low, by up to about half where that atom is much the lighter. Reactants and products are each at their lowest found, and apart, from runs that aren't among those timed here. Atoms count as bonded within 1.22 times the sum of their covalent radii plus 0.1 Å, and hollows of different stacking aren't told apart.", "search": "The learned potential PET-MAD began 18 scans and 40 guesses with the bonds half made, and refined the lowest, which it also tried at 24 other places. Another learned potential climbed from 32 copies of the lowest tops. DFT tried 3 of the lowest paths, and a lower one may exist. Moves between sites and conformers are taken to be faster than the step. One calculator jumped between all these structures, which is the likely cause of any warning on its trajectory's energy.", "known_errors": ["Against 15 barriers of small molecules on Ru, Rh, Ir and NiAl, derived from measurements (three are those of functionals that match molecular beams, one of them RPBE), the mean absolute error was 0.41 eV (46% of the mean size) in rev-vdW-DF2, 0.50 (55%) in r²SCAN+rVV10, 0.35 (39%) in optB88-vdW and 0.16 (18%) in RPBE. On average rev-vdW-DF2 put the 7 from the gas 0.56 eV (77%) too low, the 5 splittings on the surface 0.29 eV (31%) too low and the 3 recombinations 0.28 eV (22%) too high. In rev-vdW-DF2, 29 differences between them of over 0.2 eV (0.87 on average) were 58% off, and 86% had the right sign. So rev-vdW-DF2 missed our pass mark (0.2 eV and 25%, with differences under 50% off and 85% right in sign). RPBE met it. Trends between faces are barely tested. No measured case had a halogen, a precursor or a large ligand, or was on Mo or a silicide.", "A random 162 steps were searched again on PET-MAD alone, about three times as hard and from another seed. In rev-vdW-DF2 its top was over 0.1 eV lower (about 14% of a typical barrier) in 24, and that much higher in 11. Only 10 of the lower ones were converged saddles that lead to the products, and those were at most 0.5 eV lower.", "As a test of the program alone, VASP made r²SCAN+rVV10 single points on the same structures for 1099 steps of smaller fragments without spin. Its barriers differed from our DFT code's by a mean 0.004 eV (0.6% of their mean size), and by at most 0.03."], "outcome": "The top is a saddle that was converged on DFT's forces, with a negative curvature along its mode. DFT relaxations from its two sides gave the structures before and after it. Those could stop at 0.05 eV/Å, so either may be a shelf and no true minimum.", "top_above_the_reactants_eV": {"rev-vdW-DF2": 0.73, "r²SCAN+rVV10": 0.93, "optB88-vdW": 0.62, "RPBE": 0.76, "range": "0.31 eV, 41% of their mean size (0.31 eV without RPBE)"}, "reaction_energy_eV": {"rev-vdW-DF2": 0.4, "r²SCAN+rVV10": 0.46, "optB88-vdW": 0.33, "RPBE": 0.24, "range": "0.22 eV, 62% of their mean size (0.13 eV without RPBE)", "signs": "agree"}, "rates": {"about": "By transition-state theory, at kT/h over the highest in free energy of the top and the two sides, with no tunnelling, diffusion or count of equivalent paths. Where two fragments meet, a constant is per site, and is to be multiplied by both coverages. The adsorbate's atoms vibrate harmonically on a rigid slab, with imaginary modes and those under 50 cm⁻¹ raised to that, which understates the entropy of what is loosely bound.", "°C": [200, 300, 400], "forward": {"rev-vdW-DF2_zero_point_change_to_the_top_eV": -0.02, "rev-vdW-DF2_prefactor_over_the_top_at_300_°C_per_s": "2.6e+12", "log10_rate_constant_per_s": {"rev-vdW-DF2": [4.8, 6.1, 7.1], "r²SCAN+rVV10": [2.7, 4.4, 5.6], "optB88-vdW": [5.9, 7.1, 7.9], "RPBE": [4.4, 5.8, 6.8], "range": [3.2, 2.7, 2.3], "range_without_RPBE": [3.2, 2.7, 2.3]}}, "backward": {"rev-vdW-DF2_zero_point_change_to_the_top_eV": -0.01, "rev-vdW-DF2_prefactor_over_the_top_at_300_°C_per_s": "2.0e+12", "log10_rate_constant_per_s": {"rev-vdW-DF2": [8.8, 9.5, 9.9], "r²SCAN+rVV10": [7.4, 8.3, 8.9], "optB88-vdW": [9.2, 9.8, 10.2], "RPBE": [6.7, 7.7, 8.4], "range": [2.5, 2.1, 1.8], "range_without_RPBE": [1.8, 1.5, 1.3]}}}, "in_rev-vdW-DF2": {"apart": {"SiIOC(CH3)(CHC(CH3)(O))*": "O to 1 Si; C to 1 Si; Si to 2 Ir; I to 1 Si", "SiOC(CH3)(CHC(CH3)(O))*": "O to 1 Si; C to 1 Si; Si to 2 Ir and 1 Si", "I*": "I to 1 Si"}, "along_the_path": {"before": {"eV_against_the_top_on_the_structures_mesh": -0.69, "parting_Si15–I16_Å": 2.55, "bonded": "O to 1 Si; C to 1 Si; Si to 2 Ir"}, "top": {"eV_against_the_top_on_the_structures_mesh": 0.0, "parting_Si15–I16_Å": 4.83, "bonded": "O to 1 Si; C to 1 Si; Si to 2 Ir and 1 Si; I to 1 Ir and 1 Si"}, "after": {"eV_against_the_top_on_the_structures_mesh": -0.41, "parting_Si15–I16_Å": 6.77, "bonded": "O to 1 Si; C to 1 Si; Si to 2 Ir and 1 Si; I to 1 Si"}}, "at_the_top": {"bonds_to_the_slab_Å": {"O6–Si(s)": [1.69], "C9–Si(s)": [1.98], "Si15–Ir(s)": [2.29, 2.29], "Si15–Si(s)": [2.86], "I16–Ir(s)": [2.81], "I16–Si(s)": [3.09]}, "own_bonds_Å": {"C1–C5": 1.5, "C5–O6": 1.38, "C5–C7": 1.36, "C7–C9": 1.5, "C9–C10": 1.52, "C9–O14": 1.49, "O14–Si15": 1.63}, "bader_charge_e": -0.62, "bader_charges_e": {"C1": 0.03, "C5": 0.5, "O6": -1.35, "C7": -0.04, "C9": -0.16, "C10": 0.04, "O14": -1.29, "Si15": 1.78, "I16": -0.23}, "work_function_eV": {"clean": 4.95, "with_it": 4.82}, "d_band_centre_of_the_bonded_atoms_when_clean_eV": -2.1, "largest_move_of_a_slab_atom_Å": 0.32, "wavenumbers_cm-1": "31i 26 65 95 104 109 130 161 175 197 228 246 273 307 319 342 367 420 493 518 616 654 701 801 865 897 940 1010 1016 1026 1075 1145 1158 1310 1349 1358 1411 1422 1426 1431 1594 2915 2931 2975 3004 3013 3037 3060", "structure_Å": "C1 0.00 0.00 2.98; H2 -0.93 -0.32 3.46; H3 -0.24 0.70 2.16; H4 0.61 0.56 3.71; C5 0.78 -1.16 2.44; O6 1.97 -0.76 1.87; C7 0.36 -2.44 2.56; H8 -0.61 -2.55 3.04; C9 0.98 -3.76 2.17; C10 0.36 -4.91 2.95; H11 0.53 -4.76 4.03; H12 0.80 -5.86 2.64; H13 -0.73 -4.95 2.76; O14 2.44 -3.81 2.48; Si15 3.42 -3.73 1.18; I16 7.04 -0.63 1.99; Si(s) 2.09 -0.65 0.19; Si(s) 0.74 -3.98 0.22; Ir(s) 2.76 -2.84 -0.82; Ir(s) 4.86 -4.73 -0.29; Ir(s) 7.06 -1.31 -0.73; Si(s) 9.41 -1.02 0.05"}}, "run_times": ["a search for a fragment's poses with the learned potential PET-MAD (112 atoms): 970 s on 16 vCPUs (AMD EPYC).", "a search for a step's saddles with the learned potential PET-MAD (112 atoms): 2,038 s on 16 vCPUs (Intel Xeon).", "rev-vdW-DF2 search for a saddle and its ends in our DFT code, with the learned potential PET-MAD choosing the steps, 2 runs (112 atoms): 623 to 2,895 s each on 16 vCPUs (AMD EPYC).", "rev-vdW-DF2 relaxation of a slab in our DFT code (96 atoms): 55 s on 16 vCPUs (AMD EPYC).", "rev-vdW-DF2 single point on a slab in our DFT code, with a search for lower electronic states, 3 runs (96 to 112 atoms): 29 to 658 s each on 16 vCPUs (AMD EPYC, Intel Xeon).", "r²SCAN+rVV10 single point on a slab in our DFT code, with a search for lower electronic states, 2 runs (96 to 112 atoms): 116 to 373 s each on 16 vCPUs (AMD EPYC, Intel Xeon).", "optB88-vdW single point on a slab in our DFT code, with a search for lower electronic states, 2 runs (96 to 112 atoms): 31 to 181 s each on 16 vCPUs (AMD EPYC, Intel Xeon).", "RPBE single point on a slab in our DFT code, with a search for lower electronic states, 2 runs (96 to 112 atoms): 21 to 30 s each on 16 vCPUs (AMD EPYC).", "searches for saddles and their ends with a learned potential, and not DFT (112 atoms): 54 s on one shared H100.", "rev-vdW-DF2 force constants of an adsorbate by finite differences in our DFT code, 3 runs (112 atoms): 653 to 3,160 s each on 16 vCPUs (AMD EPYC, Intel Xeon)."]}